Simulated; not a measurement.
{"formula": "Na4HgI4", "space_group": "I4/m", "property": "spin–orbit splittings at the band edges", "method": {"name": "r²SCAN with spin–orbit coupling", "program": "dft", "known_error": "In our tests on 11 semiconductors with no atom heavier than tellurium, r²SCAN's split-off energies were typically 5% under the measured ones (in Carrier and Wei, arXiv:cond-mat/0403409), while its gaps are usually too narrow, and its spin splittings have had only one test against measurement (Sakano et al., arXiv:1205.3005)."}, "notes": ["The bands, and so the gap, were made self-consistent with spin–orbit coupling, with no atom moved.", "The crystal has an inversion, which with time reversal keeps every level twofold, so no band's spins are split.", "Coordinates of k are in the reciprocal axes of the conventional cell.", "The remaining notes are on the crystal's structure and ground state.", "The gap in r²SCAN+rVV10 is typically 20 to 30% too narrow, by our tests.", "With spin–orbit coupling a gap in r²SCAN+rVV10 is usually too narrow, so it needn't be nearer the real one than the gap without."], "caution": "The crystal's structure or ground state is in some doubt; see the notes after the results.", "structure": {"cell": {"a": 10.168, "c": 6.258}, "sites": [["Na", "8h", 0.1064, 0.3238, 0], ["Hg", "2a", 0, 0, 0], ["I", "8h", 0.198, 0.6137, 0]], "relaxed_in": "r²SCAN+rVV10", "starting_structure": "a calculated one from the Alexandria database"}, "values": {"r²SCAN_gap_without_the_coupling_eV": 4.14, "r²SCAN_gap_with_the_coupling_eV": 3.73, "valence_top_at": "Γ", "conduction_bottom_at": "zone-boundary point k = (0.5, 0.5, 0)", "valence_spin_splitting_meV": 0, "valence_spin_splitting_coefficient_α_eV_Å": 0, "conduction_spin_splitting_meV": 0, "conduction_spin_splitting_coefficient_α_eV_Å": 0}, "ground_state": {"method": "r²SCAN+rVV10", "program": "dft", "energy_above_hull_meV_per_atom": 104, "magnetic_order": "none"}, "notes_on_the_results": {"notes": ["Without the coupling, the valence edge at the zone-boundary point k = (0.5, 0.5, 0) has three levels within 278 meV. With it, the second pair of levels there lies 236 meV lower than the first, and the third 355 meV lower. The closest fit to one threefold level has a split-off energy of 154 meV. That doesn't count as a value, since without the coupling another level lies only 45 meV beyond them, and may be among those pairs.", "Without the coupling, the conduction edge isn't a threefold level that lies clear of the other bands, so it gets no split-off energy.", "The remaining notes are on the crystal's structure and ground state.", "The crystal's relaxation moved far from the starting structure."]}, "run_times": {"this_property": ["r²SCAN single point, 2 runs (9 atoms): 7 s (32 k-points) and 12 s (160 k-points) on 4 vCPUs (Intel Xeon).", "r²SCAN single point with band energies, 2 runs (9 atoms, 32 k-points): 10 s (bands at 24 k-points) and 13 s (bands at 37 k-points) on 4 vCPUs (Intel Xeon).", "r²SCAN+SOC single point with band energies (9 atoms, 32 k-points, with a search for the band edges over many further k-points): 8 s on 16 vCPUs (Intel Xeon).", "Together these used 4.9 vCPU-minutes."]}}